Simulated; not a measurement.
{"formula": "SrYBO4", "space_group": "P2_1/m", "property": "orbital make-up of the electronic states", "method": {"name": "r²SCAN, with Löwdin's projections of the states", "program": "our DFT code", "known_error": "In our tests on 61 crystals, our DFT code and VASP agreed within 0.05 eV on a centre and 1 point on a share nine times in ten, but another choice of orbitals often changes a share by 10 to 60% of itself, and typically moves a centre by 0.1 eV, or by 0.3 for an early metal's d and 0.7 for a metal's p."}, "notes": ["Our DFT code projects the states on free atoms' orbitals, made orthogonal by Löwdin's method, and our own script averages over energy, so counts and shares are approximate.", "A shell's centre is the mean energy of the middle 80% of its filled states, over all its element's atoms, and its marks are the means around their 10% and 90% points. Its count includes its share of the bonds, so a formally empty shell has one too.", "What a shell has below the lowest energy that is counted, as in the 2s bands of N, O and F, is left out, so its count can be short.", "Energies are from the valence-band top, and states are counted down to −12 eV. A shell may have gaps between its marks, so its centre is a mean and needn't be a level. Weight in a distant band can pull a mark far out, and the centre too.", "The shares of the highest filled and the lowest empty state are means over any states that are degenerate with them. Those within 0.3 eV can differ, since a flatter band nearby can outweigh that state.", "The rest of the states lies in shells that aren't named, such as most elements' outer s, or in no orbital, as between the atoms. Most metals' empty p shells aren't projected on, so their neighbours' counts and shares take in part of that weight.", "The empty d shell of Sr is projected on for the shares, and not for the counts.", "The d shells of Sr and Y are wide enough to take in part of the neighbours' states, so their weight in the filled states can be too high.", "The remaining notes are on the crystal's structure and ground state.", "The gap in r²SCAN is typically 20 to 30% too narrow, by our tests."], "caution": "The crystal's structure or ground state is in some doubt; see the notes after the results.", "values": {"filled_shells": {"Y 4d": {"electrons_per_atom": 1.2, "centre_eV": -2.54, "lower_mark_eV": -4.9, "upper_mark_eV": -0.8}, "B 2p": {"electrons_per_atom": 0.9, "centre_eV": -4.34, "lower_mark_eV": -4.8, "upper_mark_eV": -3.7}, "O 2p": {"electrons_per_atom": 5.0, "centre_eV": -2.14, "lower_mark_eV": -4.9, "upper_mark_eV": -0.5}}, "shares_within_0.3_eV_of_the_valence_band_top_percent": {"O 2p": 96, "Sr 4d": 1, "Y 4d": 1, "the rest": 2}, "shares_within_0.3_eV_of_the_conduction_band_bottom_percent": {"Y 4d": 60, "Sr 4d": 26, "O 2p": 6, "the rest": 8}, "shares_of_the_highest_filled_state_percent": {"O 2p": 98, "Sr 4d": 1, "the rest": 1}, "shares_of_the_lowest_empty_state_percent": {"Y 4d": 60, "Sr 4d": 27, "O 2p": 5, "the rest": 7}}, "structure": {"cell": {"a": 5.016, "b": 5.213, "c": 6.773, "beta": 108.11}, "sites": [["Sr", "2e", 0.2023, 0.25, 0.4256], ["Y", "2e", 0.2826, 0.25, 0.961], ["B", "2e", 0.714, 0.25, 0.8051], ["O", "2e", 0.8728, 0.25, 0.0358], ["O", "2e", 0.9048, 0.25, 0.6759], ["O", "4f", 0.4723, 0.5226, 0.2348]], "relaxed_in": "r²SCAN", "starting_structure": "a calculated one from the Alexandria database"}, "ground_state": {"method": "r²SCAN", "program": "our DFT code", "energy_above_hull_meV_per_atom": 62, "magnetic_order": "none"}, "notes_on_the_results": {"notes": ["The remaining notes are on the crystal's structure and ground state.", "The crystal lies 62 meV per atom above another structure of this formula, one built by analogy with a form of CaYBO₄, in space group Pnma."]}, "run_times": {"this_property": ["Our DFT code, r²SCAN single point with density of states, 2 runs (14 atoms, 120 k-points, 1,188-point k-mesh for the density of states): 14 to 18 s each on 16 vCPUs (AMD EPYC).", "Of these, the runs added for the analysis of the shells (methods run: r²SCAN) used 4.8 vCPU-minutes.", "Of these, the runs added for the analysis of the band edges (methods run: r²SCAN) used 3.7 vCPU-minutes.", "A calculation may also rest on runs that weren't added for it."]}}